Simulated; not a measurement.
{"formula": "TaNb4Mo5", "space_group": "P4/mmm", "property": "Bader charges", "method": {"name": "r²SCAN, with Bader's analysis of the density", "program": "our DFT code", "known_error": "In our tests on over 100 crystals, our DFT code's and VASP's mean charges of an element differed by 0.01 e in the median, and by about 0.3 e at most, in perchlorates, where our DFT code's match a calculation with all the electrons."}, "notes": ["A Bader charge is not an oxidation state: in a salt it's usually smaller, and in an alloy it also counts how the atoms share the space.", "Our own script averages the atoms' charges, and gives any maximum of the density on a bond between two like atoms of a non-metal or metalloid to those atoms.", "Electrons between the atoms, as in an electride, count as an atom's unless the density has a maximum there.", "The values leave out spin–orbit coupling."], "structure": {"cell": {"a": 3.217, "c": 16.087}, "sites": [["Ta", "1a", 0, 0, 0], ["Nb", "2g", 0, 0, 0.1998], ["Nb", "2g", 0, 0, 0.4], ["Mo", "1d", 0.5, 0.5, 0.5], ["Mo", "2h", 0.5, 0.5, 0.1001], ["Mo", "2h", 0.5, 0.5, 0.3]], "relaxed_in": "r²SCAN", "starting_structure": "a calculated one from the Alexandria database"}, "values": {"mean_charges_e": {"Ta": 0.55, "Nb": 0.57, "Mo": -0.57}, "mean_basin_volumes_Å3": {"Ta": 15.6, "Nb": 15.0, "Mo": 18.2}}, "ground_state": {"method": "r²SCAN", "program": "our DFT code", "energy_above_hull_meV_per_atom": 2, "magnetic_order": "none"}, "run_times": {"this_property": ["Our DFT code, r²SCAN single point with Bader charges (10 atoms, 512 k-points): 36 s on 4 vCPUs (AMD EPYC)."]}}